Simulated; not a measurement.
{"material": "amorphous Sn₇₁Al₁₉Ga₁₀ oxide", "family": "amorphous oxide semiconductors", "design": {"base": "Sn", "second": "Al", "second_percent": 19, "third": "Ga", "third_percent": 10, "fourth": null, "fourth_percent": 0}, "nominal_atomic_percent": {"Al": 6.65, "Ga": 3.5, "O": 64.97, "Sn": 24.87}, "method": "One cell of this glass, which learned potentials quenched from the melt and DFT then relaxed. One cell's values scatter about the glass's. Springs kept the hot anions from pairing. So fast a quench leaves more disorder than a real glass has, and the composition may really crystallise or unmix. VASP then calculated the cells in r²SCAN+rVV10 at one k-point, without spin. A cell counts as relaxed if no force is over 0.15 eV/Å. A learned potential proposes how the ions follow a strain or a field, and directions in which it slides are pinned. That can leave one cell's modulus a fifth too high. The moduli are Voigt's averages, an upper bound. Neighbours are counted within 1.32 times the cation's usual distance to its three nearest anions, and their means are over the cations. The mean bond length averages each kind of bond's median. The formation energy is from the elements' crystals and molecules, whose runs had their own cutoff and k-meshes, with no correction. The electrons' responses are plain r²SCAN's. The spectrum is of independent electrons on a finer mesh, with the empty bands raised by HSE06's shift. Tauc's line is fitted where α is 30,000 to 200,000 per cm, and no gap is given where it ends well below the cells' lowest transitions. The index is at 633 nm, from ε∞ in a finite field, with that spectrum's dispersion.", "check_against_measurements": {"summary": "Against measurements on dense films and bulk glasses of oxides and oxynitrides, this method's mean error, and its root-mean-square error in a change, were: density 1% low and 5% (45 cases); Young's modulus 18% low and 21% (29 cases); index 1% high and 3% (34 cases); dielectric constant κ 3% low and 37% (76 cases); Tauc gap 13% low and 23% (31 cases, and 1 with no value). Over amorphous materials of all sorts, they were 1% high and 2% for 50 bond lengths, and 1% high and 13% for 53 coordination numbers. No formation energy or thermal conductivity was compared.", "properties": {"density": {"bar": "met", "least_change_taken_as_resolved": "12%"}, "Young's modulus": {"bar": "missed, with an error in a change of 21% (23% among films), against a bar of 11% and 64% for predicting no change", "least_change_taken_as_resolved": "26%"}, "refractive index": {"bar": "missed, with an error in a change of 4.1% among films, against a bar of 3.5% and 19% for predicting no change", "least_change_taken_as_resolved": "7%"}, "dielectric constant κ": {"bar": "missed, with an error in a change of 37% (45% among films), against a bar of 15% and 90% for predicting no change", "least_change_taken_as_resolved": "57%"}, "mean bond length": {"bar": "missed, with an error in a change of 2.7% among films, against a bar of 2% and 22% for predicting no change", "least_change_taken_as_resolved": "4%"}, "mean coordination number": {"bar": "missed, with an error in a change of 13% (15% among films), against a bar of 10% and 69% for predicting no change", "least_change_taken_as_resolved": "17%"}}}, "atoms_in_the_cell": {"Al": 6, "Ga": 4, "O": 63, "Sn": 24}, "density_g_per_cm3": 5.998, "youngs_modulus_gpa": 132.751, "mean_coordination": 5.5, "mean_bond_length_angstrom": 2.015, "formation_energy_ev_per_atom": -1.982, "bulk_modulus_gpa": 113.197, "shear_modulus_gpa": 50.88, "failures": [], "structure_from_the_learned_potential": {"cubic_cell_side_angstrom": 10.612, "positions_angstrom": {"Al": [[5.031, 5.574, 6.001], [7.237, 3.193, 4.989], [7.343, 9.445, 10.229], [6.825, 6.412, 8.276], [0.828, 9.39, 8.059], [5.132, 1.19, 9.929]], "Ga": [[6.604, 1.113, 7.151], [4.995, 3.728, 8.206], [1.623, 4.474, 9.783], [10.451, 6.632, 2.24]], "O": [[8.699, 1.951, 5.399], [1.352, 9.024, 6.227], [0.016, 0.261, 4.548], [0.363, 7.715, 0.51], [10.57, 3.123, 3.477], [6.027, 6.999, 5.572], [7.898, 8.063, 9.27], [10.447, 2.053, 8.986], [4.521, 3.539, 9.967], [2.188, 3.277, 8.444], [5.888, 10.15, 9.549], [8.96, 3.359, 0.613], [7.87, 0.424, 2.564], [2.41, 8.484, 8.77], [1.168, 7.546, 3.43], [10.284, 8.017, 8.269], [8.099, 1.882, 8.079], [4.705, 8.907, 2.84], [6.145, 3.857, 1.63], [2.294, 1.383, 3.116], [0.241, 5.34, 9.123], [9.498, 6.045, 3.786], [4.75, 0.897, 1.079], [8.112, 6.838, 7.026], [3.156, 9.817, 4.359], [3.834, 4.606, 6.948], [4.226, 9.637, 6.728], [1.464, 0.601, 7.525], [7.935, 5.465, 9.37], [1.627, 2.937, 0.29], [5.07, 1.248, 3.485], [0.236, 3.137, 6.295], [5.379, 1.919, 8.275], [1.108, 5.505, 5.587], [2.705, 4.03, 4.473], [3.513, 0.483, 9.421], [6.532, 9.567, 4.636], [4.256, 8.295, 0.134], [3.965, 6.249, 2.339], [2.764, 5.767, 10.531], [9.861, 10.237, 7.358], [6.125, 4.983, 7.437], [6.054, 2.154, 5.752], [6.987, 9.963, 7.211], [3.154, 2.015, 5.906], [0.811, 10.268, 9.791], [10.419, 1.156, 1.685], [3.706, 6.801, 5.189], [2.064, 9.482, 1.453], [9.702, 8.883, 2.591], [8.245, 4.607, 5.46], [5.618, 4.359, 4.707], [9.066, 6.22, 1.017], [6.942, 8.84, 1.199], [3.611, 3.468, 2.258], [8.962, 8.415, 5.145], [7.072, 7.159, 3.111], [7.725, 2.807, 3.298], [6.821, 1.71, 0.047], [8.829, 10.39, 10.467], [5.938, 6.038, 0.43], [1.211, 5.19, 2.399], [5.37, 7.392, 8.242]], "Sn": [[2.344, 7.827, 0.078], [3.552, 10.599, 2.446], [5.448, 7.541, 1.642], [7.865, 6.587, 4.956], [4.426, 9.034, 8.701], [7.673, 9.128, 3.095], [1.621, 3.05, 2.295], [2.107, 3.809, 6.488], [9.586, 6.717, 9.637], [1.777, 1.452, 9.384], [8.526, 8.779, 7.299], [0.234, 8.919, 4.555], [0.015, 9.909, 0.984], [2.468, 6.006, 3.855], [8.748, 1.798, 10.047], [9.385, 1.468, 3.465], [9.829, 1.569, 7.049], [10.164, 4.478, 4.877], [4.832, 8.596, 4.961], [4.361, 4.726, 0.929], [2.626, 0.081, 6.026], [6.387, 1.836, 2.035], [4.333, 2.808, 4.415], [7.64, 4.817, 0.662]]}}, "structure_relaxed_by_dft": {"cubic_cell_side_angstrom": 10.596, "positions_angstrom": {"Al": [[5.043, 5.617, 6.03], [7.263, 3.197, 5.013], [7.318, 9.395, 10.204], [6.826, 6.431, 8.285], [0.826, 9.39, 8.053], [5.141, 1.183, 9.929]], "Ga": [[6.607, 1.101, 7.169], [5.007, 3.719, 8.196], [1.615, 4.463, 9.769], [10.43, 6.651, 2.232]], "O": [[8.692, 1.946, 5.407], [1.343, 9.014, 6.223], [0.009, 0.251, 4.453], [0.361, 7.677, 0.483], [10.559, 3.12, 3.457], [6.035, 7.032, 5.569], [7.822, 7.996, 9.235], [10.448, 2.064, 9.008], [4.54, 3.509, 9.965], [2.211, 3.275, 8.431], [5.886, 10.131, 9.517], [8.966, 3.381, 0.632], [7.834, 0.417, 2.58], [2.403, 8.465, 8.749], [1.186, 7.549, 3.425], [10.245, 8.034, 8.275], [8.087, 1.851, 8.143], [4.658, 8.876, 2.839], [6.139, 3.852, 1.636], [2.155, 1.316, 2.963], [0.256, 5.342, 9.06], [9.502, 6.053, 3.795], [4.754, 0.874, 1.09], [8.114, 6.827, 7.007], [3.117, 9.817, 4.346], [3.85, 4.588, 6.913], [4.223, 9.649, 6.719], [1.478, 0.598, 7.532], [7.933, 5.432, 9.346], [1.621, 2.945, 0.306], [5.009, 1.27, 3.506], [0.246, 3.124, 6.286], [5.359, 1.901, 8.27], [1.116, 5.513, 5.595], [2.7, 4.026, 4.452], [3.516, 0.476, 9.444], [6.509, 9.59, 4.591], [4.257, 8.272, 0.128], [3.958, 6.235, 2.339], [2.767, 5.753, 10.511], [9.851, 10.241, 7.31], [6.136, 4.993, 7.439], [6.051, 2.187, 5.774], [6.963, 9.926, 7.157], [3.133, 2.022, 5.885], [0.814, 10.253, 9.77], [10.242, 1.153, 1.55], [3.711, 6.813, 5.197], [2.048, 9.439, 1.437], [9.683, 8.819, 2.555], [8.264, 4.604, 5.472], [5.648, 4.41, 4.718], [9.039, 6.222, 1.015], [6.918, 8.826, 1.202], [3.64, 3.451, 2.262], [8.946, 8.416, 5.117], [7.06, 7.124, 3.104], [7.707, 2.813, 3.312], [6.842, 1.674, 0.084], [8.827, 10.285, 10.403], [5.929, 6.033, 0.419], [1.214, 5.203, 2.4], [5.313, 7.344, 8.205]], "Sn": [[2.346, 7.803, 0.069], [3.522, 10.581, 2.434], [5.438, 7.522, 1.651], [7.857, 6.569, 4.95], [4.417, 9.014, 8.687], [7.675, 9.096, 3.09], [1.659, 3.099, 2.314], [2.102, 3.819, 6.486], [9.569, 6.691, 9.612], [1.792, 1.451, 9.388], [8.518, 8.775, 7.273], [0.244, 8.908, 4.545], [0.012, 9.866, 0.968], [2.484, 6.018, 3.85], [8.8, 1.744, 10.145], [9.357, 1.481, 3.435], [9.792, 1.601, 7.089], [10.17, 4.475, 4.866], [4.827, 8.612, 4.955], [4.365, 4.714, 0.927], [2.617, 0.091, 6.02], [6.357, 1.831, 2.058], [4.383, 2.85, 4.484], [7.629, 4.81, 0.658]]}}, "run_times": ["melt and quench on the learned potential PET-MAD-S 1.6 (with VASP's single points, to correct its pressure), 6 runs (97 to 100 atoms): 2,384 to 4,068 s each on 16 vCPUs (AMD EPYC, Intel Xeon).", "r²SCAN+rVV10 relaxation in VASP, 6 runs (97 to 100 atoms): 551 to 974 s each on 16 vCPUs (AMD EPYC, Intel Xeon).", "r²SCAN response to a field in VASP, 4 runs (97 to 100 atoms): 2,034 to 3,519 s each on 16 vCPUs (AMD EPYC).", "r²SCAN+rVV10 force constants in VASP, 4 runs (97 to 100 atoms): 1,042 to 1,638 s each on 16 vCPUs (AMD EPYC).", "r²SCAN+rVV10 elastic constants in VASP, 6 runs (97 to 100 atoms): 1,890 to 2,907 s each on 16 vCPUs (AMD EPYC, Intel Xeon).", "HSE06 levels in VASP, 4 runs (97 to 100 atoms): 204 to 426 s each on 16 vCPUs (AMD EPYC, Intel Xeon).", "r²SCAN optical spectrum in VASP, 4 runs (97 to 100 atoms): 1,470 to 2,334 s each on 16 vCPUs (AMD EPYC, Intel Xeon)."]}